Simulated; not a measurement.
{"formula": "Ba4ZrAs4", "space_group": "P4_2/nmc", "property": "band gap under pressure", "method": {"name": "r²SCAN+rVV10, from cells of slightly less and more volume with the shape and atoms relaxed, at 0 K", "program": "dft", "known_error": "In our tests of r²SCAN on nine mostly stiff crystals without moments, the gap's dE/d ln V was on average 1.0 eV from the measured one and its dE/dP 7 meV per GPa, though a soft crystal's error per GPa can be many times that."}, "notes": ["The remaining notes are on the crystal's structure and ground state.", "The gap in r²SCAN+rVV10 is typically 20 to 30% too narrow, by our tests."], "caution": "Some of these results are doubtful; see the notes after them.", "structure": {"origin_choice": 2, "cell": {"a": 9.421, "c": 7.131}, "sites": [["Ba", "8g", 0.25, 0.0254, 0.5838], ["Zr", "2a", 0.75, 0.25, 0.75], ["As", "8g", 0.25, 0.5224, 0.044]], "relaxed_in": "r²SCAN+rVV10", "starting_structure": "a calculated one from the Alexandria database"}, "values": {"gap_slope_with_pressure_meV_per_GPa": -23.7, "gap_slope_with_log_volume_eV": 0.94, "least_direct_gap_slope_with_log_volume_eV": 0.96, "hydrostatic_bulk_modulus_GPa": 39.7}, "ground_state": {"method": "r²SCAN+rVV10", "program": "dft", "energy_above_hull_meV_per_atom": 3, "band_gap_eV": 1.12, "magnetic_order": "none"}, "notes_on_the_results": {"notes": ["With 2% less and more volume (steps of 0.02 in ln V), and the shape and atoms relaxed, the pressure changes by +0.83 and −0.76 GPa, which is a bulk modulus of 39.7 GPa. Each 1% of volume changes a by 0.29% and c by 0.43%.", "The r²SCAN+rVV10 gap changes by −20 meV when squeezed and by +18 meV when stretched, so dE/d ln V is 0.94 eV and dE/dP is −23.7 meV per GPa.", "The least direct gap changes by −20 meV when squeezed and by +18 meV when stretched, so its dE/d ln V is 0.96 eV and its dE/dP is −24.2 meV per GPa.", "A slope of under 1 eV in the volume is within the method's error, so even its sign is unsure."]}, "run_times": {"this_property": ["r²SCAN+rVV10 relaxation in a fixed cell, 5 runs (18 atoms, 72 k-points): from 11 s (1 step) to 27 s (4 steps) on 16 vCPUs (AMD EPYC), summing to 84 s.", "r²SCAN+rVV10 single point with band energies, 3 runs (18 atoms, 16 k-points, bands at 32 k-points): 12 to 15 s each on 16 vCPUs (AMD EPYC), summing to 41 s.", "Together these used 33 vCPU-minutes."]}}